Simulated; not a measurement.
{"formula": "Co2Fe3Nb(PO4)6", "space_group": "R3", "property": "Bader charges", "method": {"name": "r²SCAN+U (U = 2.3 eV on Co and 2.5 eV on Fe), with Bader's analysis of the density", "program": "our DFT code", "known_error": "In our tests on over 100 crystals, our DFT code's and VASP's mean charges of an element differed by 0.01 e in the median, and by about 0.3 e at most, in perchlorates, where our DFT code's match a calculation with all the electrons."}, "notes": ["Sites are numbered by element in the order of the structure's list, and are given only where an element's atoms differ by 0.05 e or more.", "A Bader charge is not an oxidation state: in a salt it's usually smaller, and in an alloy it also counts how the atoms share the space.", "Our own script averages the atoms' charges, and gives any maximum of the density on a bond between two like atoms of a non-metal or metalloid to those atoms.", "The remaining notes are on the crystal's structure and ground state.", "In our tests on oxides, the gap in r²SCAN with a U missed measured ones by 0.5 eV on average, and was about as often too wide as too narrow.", "r²SCAN+U can choose the wrong magnetic order, or give one to a crystal that really has none."], "caution": "The crystal's structure or ground state is in some doubt; see the notes after the results.", "structure": {"cell": {"a": 8.597, "c": 20.653}, "sites": [["Co", "3a", 0, 0, -0.0009], ["Co", "3a", 0, 0, 0.4961], ["Fe", "3a", 0, 0, 0.1412], ["Fe", "3a", 0, 0, 0.3515], ["Fe", "3a", 0, 0, 0.639], ["Nb", "3a", 0, 0, 0.8518], ["P", "9b", 0.0043, 0.7095, 0.2457], ["P", "9b", 0.0341, 0.3669, 0.4093], ["O", "9b", 0.001, 0.803, 0.3072], ["O", "9b", 0.0109, 0.1944, 0.8035], ["O", "9b", 0.0104, 0.8307, 0.9185], ["O", "9b", 0.0207, 0.185, 0.4216], ["O", "9b", 0.1395, 0.4658, 0.3503], ["O", "9b", 0.144, 0.6794, 0.8517], ["O", "9b", 0.1667, 0.4861, 0.7378], ["O", "9b", 0.1693, 0.6864, 0.2374]], "relaxed_in": "r²SCAN+U (U = 2.3 eV on Co and 2.5 eV on Fe)", "starting_structure": "a calculated one from the Alexandria database"}, "values": {"mean_charges_e": {"Co": 1.52, "Fe": 2.07, "Nb": 2.98, "P": 3.9, "O": -1.48}, "charges_of_unlike_sites_e": {"O1": -1.5, "O2": -1.39, "O3": -1.46, "O4": -1.51, "O5": -1.5, "O6": -1.5, "O7": -1.51, "O8": -1.5}, "mean_basin_volumes_Å3": {"Co": 10.9, "Fe": 7.5, "Nb": 8.9, "P": 2.8, "O": 15.2}}, "ground_state": {"method": "r²SCAN+U", "program": "our DFT code", "energy_above_hull_meV_per_atom": 27, "magnetic_order": "ferrimagnetic", "kind_of_order_is_decided_in_this_method": false}, "notes_on_the_results": {"notes": ["The remaining notes are on the crystal's structure and ground state.", "The magnetic order is undecided, since the lowest states are too close to rank with confidence."]}, "run_times": {"this_property": ["Our DFT code, r²SCAN+U single point with Bader charges (36 atoms, 90 k-points, spin-polarised): 3.7 min on 16 vCPUs (AMD EPYC)."]}}